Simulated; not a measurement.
{"formula": "SrCuAlTe3", "space_group": "P2_1/m", "property": "band gap under pressure", "method": {"name": "r²SCAN+rVV10, from cells of slightly less and more volume with the shape and atoms relaxed, at 0 K", "program": "dft", "known_error": "In our tests of r²SCAN on nine mostly stiff crystals without moments, the gap's dE/d ln V was on average 1.0 eV from the measured one and its dE/dP 7 meV per GPa, though a soft crystal's error per GPa can be many times that."}, "notes": ["The slopes leave out spin–orbit coupling, which can change them.", "The remaining notes are on the crystal's structure and ground state.", "r²SCAN+rVV10 puts Cu's and Ag's filled d levels too high, so such a compound's gap is typically 0.6 to 1.1 eV too narrow, and can close."], "caution": "Some of these results are doubtful; see the notes after them.", "structure": {"cell": {"a": 8.704, "b": 4.194, "c": 9.283, "beta": 104.35}, "sites": [["Sr", "2e", 0.1834, 0.25, 0.2542], ["Cu", "2e", 0.061, 0.25, 0.5691], ["Al", "2e", 0.6647, 0.25, 0.1498], ["Te", "2e", 0.1201, 0.25, 0.8664], ["Te", "2e", 0.5583, 0.25, 0.8473], ["Te", "2e", 0.7553, 0.25, 0.4566]], "relaxed_in": "r²SCAN+rVV10", "starting_structure": "a calculated one from the Open Quantum Materials Database"}, "values": {"gap_slope_with_pressure_meV_per_GPa": 0.9, "gap_slope_with_log_volume_eV": -0.04, "least_direct_gap_slope_with_log_volume_eV": -0.39, "hydrostatic_bulk_modulus_GPa": 43.1}, "ground_state": {"method": "r²SCAN+rVV10", "program": "dft", "energy_above_hull_meV_per_atom": 93, "band_gap_eV": 0.44, "band_gap_with_spin_orbit_eV": 0.4, "magnetic_order": "none"}, "notes_on_the_results": {"notes": ["With 2% less and more volume (steps of 0.02 in ln V), and the shape and atoms relaxed, the pressure changes by +0.90 and −0.82 GPa, which is a bulk modulus of 43.1 GPa. Each 1% of volume changes a by 0.55%, b by 0.25% and c by 0.24%, and the angles too.", "The r²SCAN+rVV10 gap changes by +1 meV when squeezed and by 0 meV when stretched, so dE/d ln V is −0.04 eV and dE/dP is 0.9 meV per GPa.", "The least direct gap changes by +9 meV when squeezed and by −7 meV when stretched, so its dE/d ln V is −0.39 eV and its dE/dP is 9.1 meV per GPa.", "A slope of under 1 eV in the volume is within the method's error, so even its sign is unsure."]}, "run_times": {"this_property": ["r²SCAN+rVV10 relaxation in a fixed cell, 9 runs (12 atoms, 120 k-points): from 11 s (3 steps) to 35 s (5 steps) on 16 vCPUs, summing to 3.6 min.", "r²SCAN+rVV10 single point with band energies, 3 runs (12 atoms, 72 k-points): from 10 s (bands at 46 k-points) to 13 s (bands at 58 k-points) on 16 vCPUs (AMD EPYC), summing to 34 s.", "Together these used 66 vCPU-minutes."]}}